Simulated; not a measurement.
{"formula": "YNiRuGe2", "space_group": "I-4m2", "property": "Mössbauer parameters", "of": {"nucleus": "99Ru"}, "method": {"name": "r²SCAN", "program": "dft", "known_error": "In our tests its isomer shifts missed 11 measured ones by 0.06 mm/s on average, of a range of 1.9."}, "notes": ["The parameters are for atoms at rest. Velocities are for the γ ray of 89.4 keV. The coupling is eQVzz, for the excited level's tabulated quadrupole moment Q of +231 mb (Stone, IAEA, INDC(NDS)-0833, 2021).", "The isomer shift is against Ru metal, from the density at the nucleus by a straight line that is fitted to the measured shifts of 11 sites. Four of those are complex ions, which we calculated in salts of our own choice. We haven't compared this nucleus's calculated couplings with measured ones."], "structure": {"cell": {"a": 4.013, "c": 10.362}, "sites": [["Y", "2a", 0, 0, 0], ["Ni", "2c", 0, 0.5, 0.25], ["Ru", "2d", 0, 0.5, 0.75], ["Ge", "4e", 0, 0, 0.3764]], "relaxed_in": "r²SCAN", "starting_structure": "a calculated one, made by putting other elements into a structure from the Materials Project or the Crystallography Open Database and relaxing it with the learned potential PET-OMat"}, "values": {"sites": {"Ru": {"isomer_shift_mm_per_s": -0.4, "quadrupole_coupling_mm_per_s": -0.32, "Vzz_1e21_V_per_m2": -4.14, "asymmetry": 0, "Vzz_axis": "along c"}}}, "ground_state": {"method": "r²SCAN", "program": "dft", "energy_above_hull_meV_per_atom": 26, "magnetic_order": "none"}, "notes_on_the_results": {"notes": ["By Löwdin's projections, Ru's d orbitals hold 7.54 electrons, and dxy + dx²−y² − (dxz + dyz)/2 − dz² is −0.09, with z along the axis of Vzz. These counts move charge from anions to cations, so they compare only between sites with like neighbours, and to about 0.03 electron. A positive imbalance makes Vzz more positive, but uneven p orbitals, which aren't counted, often outweigh it."]}, "run_times": {"this_property": ["r²SCAN single point with electric field gradients, 2 runs (5 atoms): 29 s (2,304 k-points) and 52 s (4,800 k-points) on 4 vCPUs (AMD EPYC).", "r²SCAN single point (5 atoms, 1,125 k-points): 23 s on 4 vCPUs (AMD EPYC).", "Together these used 6.9 vCPU-minutes."]}}